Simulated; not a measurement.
{"formula": "NH4Ge3O4(BO4)", "space_group": "P-1", "property": "spin–orbit splittings at the band edges", "method": {"name": "r²SCAN with spin–orbit coupling", "program": "dft", "known_error": "In our tests on 11 semiconductors with no atom heavier than tellurium, r²SCAN's split-off energies were typically 5% under the measured ones (in Carrier and Wei, arXiv:cond-mat/0403409), while its gaps are usually too narrow, and its spin splittings have had only one test against measurement (Sakano et al., arXiv:1205.3005)."}, "notes": ["The bands, and so the gap, were made self-consistent with spin–orbit coupling, with no atom moved.", "The crystal has an inversion, which with time reversal keeps every level twofold, so no band's spins are split.", "Coordinates of k are in the reciprocal axes of the conventional cell.", "The remaining notes are on the crystal's structure and ground state.", "The gap in r²SCAN is typically 20 to 30% too narrow, by our tests."], "structure": {"cell": {"a": 7.08, "b": 7.409, "c": 7.672, "alpha": 101.88, "beta": 103.1, "gamma": 105.56}, "sites": [["N", "2i", 0.1933, 0.3372, 0.3302], ["H", "2i", 0.036, 0.2681, 0.289], ["H", "2i", 0.2482, 0.3138, 0.2174], ["H", "2i", 0.2251, 0.4848, 0.3892], ["H", "2i", 0.2605, 0.2769, 0.4246], ["Ge", "2i", 0.2251, 0.215, 0.8007], ["Ge", "2i", 0.2478, 0.8446, 0.2657], ["Ge", "2i", 0.3415, 0.6668, 0.897], ["B", "2i", 0.3426, 0.8977, 0.6442], ["O", "2i", 0.019, 0.8942, 0.1845], ["O", "2i", 0.2418, 0.4327, 0.7372], ["O", "2i", 0.2476, 0.6503, 0.0874], ["O", "2i", 0.2504, 0.8178, 0.7798], ["O", "2i", 0.2547, 0.7523, 0.458], ["O", "2i", 0.2891, 0.0746, 0.629], ["O", "2i", 0.3897, 0.2765, 0.0294], ["O", "2i", 0.4361, 0.0604, 0.2916]], "relaxed_in": "r²SCAN", "starting_structure": "a measured one from the Crystallography Open Database"}, "values": {"r²SCAN_gap_without_the_coupling_eV": 4.05, "r²SCAN_gap_with_the_coupling_eV": 4.05, "valence_top_at": "near k = (0.33, 0.04, 0.08)", "conduction_bottom_at": "Γ", "valence_spin_splitting_meV": 0, "valence_spin_splitting_coefficient_α_eV_Å": 0, "conduction_spin_splitting_meV": 0, "conduction_spin_splitting_coefficient_α_eV_Å": 0}, "ground_state": {"method": "r²SCAN", "program": "dft", "energy_above_hull_meV_per_atom": 7, "magnetic_order": "none"}, "notes_on_the_results": {"notes": ["Without the coupling, neither edge is a threefold level that lies clear of the other bands, so no split-off energy is given."]}, "run_times": {"this_property": ["r²SCAN+SOC single point with band energies (34 atoms, 36 k-points, with a search for the band edges over many further k-points): 24 s on 16 vCPUs (AMD EPYC)."]}}